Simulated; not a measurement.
{"formula": "YSc2Ga4", "space_group": "Immm", "property": "electric field gradients and quadrupole couplings", "method": {"name": "r²SCAN", "program": "dft", "known_error": "In our tests on 74 crystals, 83 quadrupole couplings of various elements lay typically 10% from the measured ones, and within 25% four times in five, though small ones can be far off."}, "notes": ["The gradients are for atoms at rest. Vzz is the tensor's principal value of largest size. A coupling is the size of eQVzz/h, for the isotope's tabulated quadrupole moment Q (Stone, IAEA, INDC(NDS)-0833, 2021). A site's number counts its element's sites in the structure's order."], "caution": "Some of these results are doubtful; see the notes after them.", "values": {"sites": {"Y": {"Vzz_1e21_V_per_m2": -2.69, "asymmetry": 0.5}, "Sc": {"Vzz_1e21_V_per_m2": -1.0, "asymmetry": 0.16, "isotope": "45Sc", "quadrupole_coupling_size_MHz": 5.3, "highest_NQR_line_MHz": 1.13}, "Ga1": {"Vzz_1e21_V_per_m2": -1.32, "asymmetry": 0.33, "Vzz_axis": "along a", "isotope": "69Ga", "quadrupole_coupling_size_MHz": 5.44, "highest_NQR_line_MHz": 2.77}, "Ga2": {"Vzz_1e21_V_per_m2": 0.1, "asymmetry": 0.44, "Vzz_axis": "along c", "isotope": "69Ga", "quadrupole_coupling_size_MHz": 0.408, "highest_NQR_line_MHz": 0.211}}}, "structure": {"cell": {"a": 4.078, "b": 4.011, "c": 17.461}, "sites": [["Y", "2a", 0, 0, 0], ["Sc", "4j", 0.5, 0, 0.3143], ["Ga", "4i", 0, 0, 0.4301], ["Ga", "4j", 0.5, 0, 0.1525]], "relaxed_in": "r²SCAN", "starting_structure": "a calculated one from the Alexandria database"}, "ground_state": {"method": "r²SCAN", "program": "dft", "energy_above_hull_meV_per_atom": 12, "magnetic_order": "none"}, "notes_on_the_results": {"notes": ["By Löwdin's projections, Ga1's p orbital along the axis of Vzz holds 0.93 electrons, and the two across it 0.79 each on average; Ga2's p orbital along the axis of Vzz holds 0.92 electrons, and the two across it 0.88 each on average. These counts move charge from anions to cations, so they compare only between sites with like neighbours, and to about 0.03 electron. In our tests an imbalance of under 0.2 electron followed the gradient poorly.", "At Y and Sc, a coarser mesh of k-points may change the gradient by up to a quarter, or by 0.04 × 10²¹ V/m² where it is small."]}, "run_times": {"this_property": ["r²SCAN single point with electric field gradients, 2 runs (7 atoms): 13 s (1,280 k-points) and 19 s (3,087 k-points) on 16 vCPUs (AMD EPYC).", "r²SCAN single point (7 atoms, 576 k-points): 25 s on 4 vCPUs (AMD EPYC).", "Together these used 10 vCPU-minutes."]}}